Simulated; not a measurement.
{"formula": "Sc5Si2S2", "space_group": "Cmce", "property": "magnetic ground state among collinear orders", "method": {"name": "r²SCAN", "program": "dft", "known_error": "On metals with no moment on V to Ni or in an f shell in our tests, it told rightly whether a magnet has a net moment or is an antiferromagnet in 4 of 7, gave moments to 7 of 18 that have no magnetic order, and made weak magnets' moments several times too large. Its competing phases and elements may have used one too. Put on one zero, their energies agreed within 0.13 meV per atom in nine of ten, but about one magnetic run in fifty ended in another state."}, "notes": ["The moments are spins alone, and a site's is that within a sphere whose radius is about 0.4 of its atom's shortest bond.", "A label such as Sc1 counts that element's sites, in the structure's order."], "caution": "Some of these results are doubtful; see the notes after them.", "values": {"magnetic_order": "ferromagnetic", "kind_of_order_is_decided_in_this_method": true, "net_moment_μB_per_formula_unit": 1.87, "magnetisation_T": 0.13, "site_moments_μB": {"Sc1": 0.26, "Sc2": 0.2}, "spin_polarisation_at_fermi_level_percent": -12, "list_of_orders": [{"order": "parallel spins", "energy_meV_per_magnetic_atom": 0}, {"order": "another order (0.2 μB on only 1/5 of the Sc)", "energy_meV_per_magnetic_atom": 7.3}, {"order": "no moments", "energy_meV_per_magnetic_atom": 7.8}]}, "structure": {"cell": {"a": 13.319, "b": 6.986, "c": 7.009}, "sites": [["Sc", "4a", 0, 0, 0], ["Sc", "16g", 0.1375, 0.1684, 0.335], ["Si", "8f", 0, 0.1263, 0.6255], ["S", "8d", 0.2009, 0, 0]], "relaxed_in": "r²SCAN", "starting_structure": "a calculated one from the Alexandria database"}, "ground_state": {"method": "r²SCAN", "program": "dft", "energy_above_hull_meV_per_atom": 78}, "notes_on_the_results": {"notes": ["By their coarse meshes of k-points, the list's energies can be several meV off.", "The polarisation is averaged over about 0.1 eV, and is negative since it favours the minority spin.", "The pairs that S bridges at over 140° are Sc–S–Sc at 5.10 to 5.25 Å (142 to 144°). DFT often gives a metal weak moments that the real one lacks, so this one's may not be real.", "This is the lowest state found from 11 collinear starts. The list's distances and energies, per Sc, are from rougher runs with fewer k-points, on the structure relaxed from parallel spins. With the two compared states relaxed and with the full k-points, the best other state lies 5.9 meV per Sc higher."]}}